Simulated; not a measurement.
{"formula": "Li2O", "space_group": "Pnma", "property": "relaxed structure and formation energy", "method": {"name": "r²SCAN", "program": "dft", "known_error": "On oxides and halides in our tests, it missed measured formation enthalpies by 0.07 eV per atom and volumes by 1% on average. Its competing phases and elements may have used any of our builds. Put on one zero, their energies agreed within 0.13 meV per atom in nine of ten, but about one magnetic run in fifty ended in another state."}, "notes": ["A learned potential took the relaxation's first steps, and DFT finished it. No distortion of lower symmetry was looked for, except any that an order of spins or orbitals brings, so the crystal may be unstable against one.", "The hull is built from a list of measured and predicted phases of these elements, in the same method. Most of those were relaxed by a learned potential and then loosely by DFT, which in a few left the potential's cell as it was.", "A label such as Li1 counts that element's sites, in the structure's order.", "The formation energy is relative to bcc Li and O₂ molecules.", "The relaxed crystal is itself among the listed phases, one from the Materials Project.", "The gap in r²SCAN is typically 20 to 30% too narrow, by our tests."], "structure": {"cell": {"a": 5.054, "b": 3.089, "c": 5.813}, "sites": [["Li", "4c", 0.011, 0.25, 0.159], ["Li", "4c", 0.141, 0.25, 0.5799], ["O", "4c", 0.2541, 0.25, 0.9005]], "relaxed_in": "r²SCAN", "before_relaxation": {"source": "a calculated one from the Materials Cloud three-dimensional crystals database, as copied in the data set Massive Atomic Diversity", "space_group": "Pnma", "cell": {"a": 5.062, "b": 3.092, "c": 5.827}, "sites": [["Li", "4c", 0.0121, 0.25, 0.1593], ["Li", "4c", 0.1414, 0.25, 0.5796], ["O", "4c", 0.2541, 0.25, 0.8998]]}}, "values": {"formation_energy_eV_per_atom": -1.893, "energy_above_hull_meV_per_atom": 89, "cohesive_energy_eV_per_atom": 3.89, "band_gap_eV": 6.58, "gap_is_direct": true, "least_direct_gap_eV": 6.58, "density_g_per_cm3": 2.19, "volume_Å3_per_atom": 7.56, "magnetic_order": "none", "dimensions_of_bonding": 3, "is_polar": false, "nearest_neighbours_Å": {"Li–O": 1.94}, "neighbours": {"Li1": "5 O (1 at 1.94, 2 at 2.07 and 2 at 2.40 Å) and 7 Li at 2.30 to 2.41 Å [1 more O at 2.87 Å]", "Li2": "4 O (2 at 1.94, 1 at 1.95 and 1 at 1.96 Å) [LiO₄ tetrahedron, angles 104 to 116°]", "O": "9 Li (7 at 1.94 to 2.07 and 2 at 2.40 Å)"}, "lowest_mixture_of_other_formulas": [{"formula": "Li9O2", "space_group": "P2_1/m", "share_of_atoms": 0.524, "formation_energy_eV_per_atom": -0.995, "structure_is_by_analogy": true}, {"formula": "Li2O2", "space_group": "P6_3/mmc", "share_of_atoms": 0.476, "formation_energy_eV_per_atom": -1.528, "structure_is_from": "the Materials Project"}], "energy_above_that_mixture_meV_per_atom": -645}, "measured": ["Measured on Li2O (Fm-3m): band gap 8.0 eV.", "Measured on Li2O (Fm-3m): cohesive energy 4.01 eV per atom (heats of formation).", "Measured on Li2O (Fm-3m): cohesive energy 4.04 eV per atom (atomization energy per formula unit).", "Measured on Li2O (Fm-3m): cohesive energy 4.16 eV per atom.", "Measured on Li2O (Fm-3m): density 2.013 g/cm³ (given as specific gravity).", "Measured on Li2O (Fm-3m): density 2010 kg/m³ (298 K, theoretical density).", "Measured on Li2O (Fm-3m): formation enthalpy -143.1 kcal/mol (298.15 K).", "Measured on Li2O (Fm-3m): formation enthalpy -142.9 kcal/mol (298 K, reaction calorimetry with water).", "Measured on Li2O (Fm-3m): formation enthalpy -594 kJ/mol (298 K).", "Measured on Li2O (Fm-3m): optical gap 6.6 eV (optical absorption).", "Measured on Li2O (Fm-3m): volume 8.26 Å³/atom (diffraction).", "Measured on Li2O (Fm-3m): volume 8.23 Å³/atom (diffraction)."], "notes_on_the_results": {"notes": ["Through its 5 O, Li1 shares edges with 12 Li, and corners with 16 Li (Li–O–Li 124 to 149°). Through its 4 O, Li2 shares edges with 8 Li, and corners with 16 Li (Li–O–Li 106 to 149°).", "The crystal lies 89 meV per atom above another structure of this formula, a measured one (COD 4121514) in space group Fm-3m. That structure has a formation energy of −1.982 eV per atom and 8.0 Å³ per atom, and is listed with 3 atoms in its primitive cell. On its own mesh of k-points, that structure's gap is 5.8 eV in r²SCAN.", "No moments survive from a start with parallel spins.", "The band gap is direct, at Γ."]}, "run_times": {"relaxation_and_ground_state": ["r²SCAN single point, 2 runs (12 atoms): 4 s (420 k-points) and 8 s (108 k-points, spin-polarised) on 4 vCPUs.", "r²SCAN relaxation (12 atoms, 108 k-points, 5 steps): 6 s on 4 vCPUs (Intel Xeon).", "r²SCAN single point with band energies, 2 runs (12 atoms, 108 k-points): 3 s (bands at 4 k-points) and 8 s (bands at 135 k-points) on 4 vCPUs (AMD EPYC).", "Together these used 1.9 vCPU-minutes."]}}